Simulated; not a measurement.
{"formula": "Sr2MgWO6", "space_group": "Fm-3m", "property": "phonon spectrum", "method": {"name": "harmonic phonons by finite displacements in r²SCAN", "program": "Our DFT code for the forces and phonopy 4.13 for the interpolation, with our own scripts for the force constants and sums", "known_error": "In our tests of r²SCAN, 11 of 136 crystals with a measured structure had an imaginary mode, and in 7 crystals whose lowest mode was at 20i to 73i cm⁻¹, VASP's lay within 9 cm⁻¹ of it."}, "notes": ["The force constants are from frozen waves at 6 distinct wavevectors, on a superlattice that is at least 15 Å across.", "The LO–TO splitting is from Born charges and ε∞ found by perturbation theory in our DFT code with r²SCAN.", "The zone's boundary is listed only where a wave doubles the cell.", "The dispersion's lines are in the reciprocal axes of the conventional cell, and run from Γ up to the wave that doubles the primitive cell. A point with * is interpolated, which is least sure for the lowest branches, and can make a real mode imaginary. At ζ = 0 the longitudinal modes have their shift for that direction.", "A negative frequency is an imaginary one.", "The values leave out spin–orbit coupling.", "The remaining notes are on the crystal's structure and ground state.", "A real form can lie above another if it is made at high pressure or temperature. DFT can also misrank two forms, as r²SCAN puts rutile above anatase, and hcp Co above bcc.", "In a wide-gap oxide of Ti, V, Nb, Ta, Mo or W, the gap in r²SCAN is typically 0 to 15% below the measured edge of absorption, by our tests."], "caution": "Some of these results are doubtful; see the notes after them.", "values": {"has_imaginary_modes": true, "most_imaginary_frequency_cm-1": -113, "most_imaginary_at": "Γ", "highest_frequency_cm-1": 873, "optical_frequencies_at_gamma_cm-1": [-113, -113, -113, 112, 112, 112, 122, 122, 122, 226, 226, 226, 289, 289, 289, 377, 377, 377, 448, 448, 448, 626, 626, 662, 662, 662, 873], "frequencies_at_zone_boundary_cm-1": {"X": [-87, 84, 84, 93, 93, 93, 124, 124, 142, 170, 234, 234, 238, 238, 266, 313, 313, 313, 386, 386, 418, 418, 472, 473, 635, 655, 655, 670, 778, 854], "L": [79, 79, 90, 105, 105, 123, 123, 124, 134, 134, 134, 168, 172, 262, 262, 351, 351, 353, 362, 362, 419, 419, 440, 490, 594, 594, 684, 684, 801, 866]}, "dispersion_cm-1": {"(ζ, 0, 0)": {"ζ = 0": [-113, -113, -113, 0, 0, 0, 112, 112, 122, 122, 122, 156, 226, 226, 226, 289, 289, 367, 377, 377, 448, 448, 448, 467, 626, 626, 662, 662, 785, 873], "ζ = 1/2": [-101, 64, 64, 107, 107, 108, 112, 112, 115, 119, 119, 173, 244, 244, 248, 309, 309, 330, 378, 378, 435, 435, 460, 466, 630, 646, 659, 659, 783, 867], "ζ = 1": [-87, 84, 84, 93, 93, 93, 124, 124, 142, 170, 234, 234, 238, 238, 266, 313, 313, 313, 386, 386, 418, 418, 472, 473, 635, 655, 655, 670, 778, 854]}, "(ζ, ζ, 0)": {"ζ = 0": [-113, -113, -113, 0, 0, 0, 112, 112, 122, 122, 122, 156, 226, 226, 226, 289, 289, 367, 377, 377, 448, 448, 448, 467, 626, 626, 662, 662, 785, 873], "ζ = 1/2": [78, 78, 96, 99, 102, 109, 123, 125, 131, 131, 142, 167, 207, 265, 281, 314, 319, 362, 377, 378, 405, 422, 465, 473, 594, 642, 660, 685, 793, 864], "ζ = 1": [-87, 84, 84, 93, 93, 93, 124, 124, 142, 170, 234, 234, 238, 238, 266, 313, 313, 313, 386, 386, 418, 418, 472, 473, 635, 655, 655, 670, 778, 854]}, "(ζ, ζ, ζ)": {"ζ = 0": [-113, -113, -113, 0, 0, 0, 112, 112, 122, 122, 122, 156, 226, 226, 226, 289, 289, 367, 377, 377, 448, 448, 448, 467, 626, 626, 662, 662, 785, 873], "ζ = 1/4*": [-49, 25, 25, 62, 62, 104, 106, 115, 115, 122, 122, 154, 209, 252, 252, 311, 311, 363, 370, 370, 437, 437, 442, 479, 616, 616, 669, 669, 792, 870], "ζ = 1/2": [79, 79, 90, 105, 105, 123, 123, 124, 134, 134, 134, 168, 172, 262, 262, 351, 351, 353, 362, 362, 419, 419, 440, 490, 594, 594, 684, 684, 801, 866]}}, "density_of_states": {"bin_width_cm-1": 50, "percent_of_modes": [1, 13, 17, 7, 5, 6, 7, 9, 7, 6, 0, 1, 5, 7, 0, 3, 0, 3], "percent_imaginary": 1.7}, "mean_frequency_cm-1": null, "zero_point_energy_meV_per_atom": null, "vibrational_entropy_J_per_K_mol_atoms": null, "isochoric_heat_capacity_J_per_K_mol_atoms": null}, "measured": ["Measured on Sr2MgWO6 (I4/m): highest zone-centre phonon 857 cm⁻¹ (powder, Raman)."], "structure": {"cell": {"a": 7.911}, "sites": [["Sr", "8c", 0.25, 0.25, 0.25], ["Mg", "4a", 0, 0, 0], ["W", "4b", 0.5, 0.5, 0.5], ["O", "24e", 0.2581, 0, 0]], "relaxed_in": "r²SCAN", "starting_structure": "a calculated one from the Materials Project"}, "ground_state": {"method": "r²SCAN", "program": "our DFT code", "energy_above_hull_meV_per_atom": 6, "magnetic_order": "none"}, "repeats": [{"of": "harmonic phonons", "report": ["Where the record gives no value, any figure that this repeat has for it isn't a value either.", "VASP repeated the harmonic phonons with r²SCAN, on our DFT code's structure, at all its wavevectors. The Born charges and ε∞ are our DFT code's.", "Stability of the harmonic phonons in r²SCAN: there are imaginary modes at 3 of the 6 wavevectors that were calculated. The lowest mode is 113i cm⁻¹ at Γ. It has 100% of its kinetic energy on O. O moves furthest. So the crystal would distort at 0 K, unless zero-point motion prevents it. Heat can make such a structure stable, which harmonic phonons can't show.", "At Γ the optical modes are at 113i (×3), 112 (×3), 122 (×3), 226 (×3), 291 (×3), 378 (×3), 448 (×3), 630 (×2), 669 (×3) and 878 cm⁻¹. That is without the field of a longitudinal wave, which raises no mode above the highest. No mode elsewhere is higher.", "On the zone's boundary, where a wave doubles the cell, the lowest mode at each point is 86i cm⁻¹ at X and 80 cm⁻¹ at L.", "The following don't count as values, since they need every mode to be real. With every imaginary mode, which is 1.7% of all, taken as a real one of the same size, the sums over the zone give a mean frequency of 331 cm⁻¹, a zero-point energy of 61.5 meV per atom, and at 298 K an entropy of 23.4 and a heat capacity of 19.6 J/(K·mol of atoms). The lowest gap in the spectrum runs from 281 to 291 cm⁻¹.", "For this check both codes moved the atoms by about 0.025 Å, and not the first run's 0.003, so our test by energy that the electrons kept their state is looser. VASP's energy at rest isn't tested, since the codes' energies can't be compared.", "VASP repeated the forces on our DFT code's structure. VASP finds a mode of 113i cm⁻¹ at Γ, so it gives no value that needs every mode to be real."], "run_times": {"this_calculation": ["Our DFT code, r²SCAN single point, 4 runs (10 atoms, 128 k-points): 22 to 23 s each on 4 vCPUs (AMD EPYC), summing to 90 s.", "Our DFT code, r²SCAN single point, 20 runs: from 11 s (20 atoms, 64 k-points) to 28 s (40 atoms, 32 k-points) on 16 vCPUs (AMD EPYC), summing to 6.4 min.", "phonopy, phonon spectrum and thermal properties from given force constants (10 atoms): 4 s on 4 vCPUs (AMD EPYC)."]}}], "notes_on_the_results": {"notes": ["There are imaginary modes at 3 of the 6 wavevectors that were calculated. The lowest calculated mode is 113i cm⁻¹ at Γ. It has 100% of its kinetic energy on O. O moves furthest. So the crystal would distort at 0 K, unless zero-point motion prevents it. Heat can make such a structure stable, which harmonic phonons can't show.", "The optical frequencies at Γ are without the shift of the longitudinal modes, which takes none above the highest.", "The sums over the modes don't count as values, since they need every mode to be real. With every imaginary mode, which is 1.7% of all, taken as a real one of the same size, the sums over the zone give a mean frequency of 329 cm⁻¹, a zero-point energy of 61.2 meV per atom, and at 298 K an entropy of 23.5 and a heat capacity of 19.6 J/(K·mol of atoms). The lowest gap in the spectrum runs from 281 to 289 cm⁻¹.", "The remaining notes are on the crystal's structure and ground state.", "The crystal lies 6 meV per atom above another structure of this formula, one from the Materials Project in space group I4/m."]}, "run_times": {"this_property": ["Our DFT code, r²SCAN single point, 5 runs (10 atoms, 128 k-points): 8 to 21 s each on 4 vCPUs (AMD EPYC), summing to 90 s.", "Our DFT code, r²SCAN single point, 20 runs: from 10 s (20 atoms, 64 k-points) to 28 s (40 atoms, 32 k-points) on 16 vCPUs (AMD EPYC), summing to 6.0 min.", "Our DFT code, r²SCAN DFPT permittivity and Born charges with their ground state (10 atoms, 4×4×4 k-mesh, further k-points of its own for the field's response): 14 s on 4 vCPUs (AMD EPYC).", "phonopy, phonon spectrum and thermal properties from given force constants (10 atoms): 3 s on 4 vCPUs (AMD EPYC).", "phonopy, phonon density of states from given force constants (10 atoms): 2 s on 4 vCPUs (AMD EPYC).", "phonopy, phonon dispersion from given force constants (10 atoms): 2 s on 4 vCPUs (AMD EPYC).", "Together these used 1.7 vCPU-hours."]}}